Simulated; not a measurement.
{"formula": "La3Au8Sn3", "space_group": "C2/m", "property": "Mössbauer parameters", "of": {"nucleus": "197Au"}, "method": {"name": "r²SCAN", "program": "dft", "known_error": "Those of linear gold(I) were 11 to 38% too small, and those of square-planar gold(III) up to 1.9 mm/s off, most of all where the measured one is near zero."}, "notes": ["Spin–orbit coupling is left out, which can move the gradients at and beside Au and Sn. In our tests it moved some heavy elements' by next to nothing, and Bi's in Bi₂Se₃ by over half.", "The line was fitted to shifts from −1.47 to +2.45 mm/s, so one outside that range may be further off."], "values": {"sites": {"Au1": {"isomer_shift_mm_per_s": null, "quadrupole_splitting_mm_per_s": 2.98, "Vzz_1e21_V_per_m2": 27.4, "asymmetry": 0.37, "Vzz_axis": "at 73° to its shortest bond (to Au)"}, "Au2": {"isomer_shift_mm_per_s": null, "quadrupole_splitting_mm_per_s": 0.79, "Vzz_1e21_V_per_m2": 7.37, "asymmetry": 0.16, "Vzz_axis": "at 80° to its shortest bond (to Sn)"}, "Au3": {"isomer_shift_mm_per_s": null, "quadrupole_splitting_mm_per_s": 2.53, "Vzz_1e21_V_per_m2": 22.9, "asymmetry": 0.52, "Vzz_axis": "at 74° to its shortest bond (to Sn)"}, "Au4": {"isomer_shift_mm_per_s": null, "quadrupole_splitting_mm_per_s": -1.02, "Vzz_1e21_V_per_m2": -9.14, "asymmetry": 0.56, "Vzz_axis": "at 41° to its shortest bond (to Sn)"}}}, "structure": {"cell": {"a": 16.814, "b": 4.781, "c": 9.496, "beta": 122.72}, "sites": [["La", "2a", 0, 0, 0], ["La", "4i", 0.3005, 0, 0.2813], ["Au", "4i", 0.1345, 0, 0.8558], ["Au", "4i", 0.1426, 0, 0.4265], ["Au", "4i", 0.3497, 0, 0.984], ["Au", "4i", 0.4966, 0, 0.6771], ["Sn", "2c", 0, 0, 0.5], ["Sn", "4i", 0.3347, 0, 0.6904]], "relaxed_in": "r²SCAN", "starting_structure": "a calculated one from the Alexandria database"}, "ground_state": {"method": "r²SCAN", "program": "dft", "energy_above_hull_meV_per_atom": 11, "magnetic_order": "none"}, "notes_on_the_results": {"notes": ["The parameters are for atoms at rest. Velocities are for the γ ray of 77.3 keV. The splitting has the sign of eQVzz, for the ground level's tabulated quadrupole moment Q of +547 mb (Stone, IAEA, INDC(NDS)-0833, 2021). A site's number counts its element's sites in the structure's order.", "At Au1 the isomer shift comes out as +4.29 mm/s.", "At Au2 the isomer shift comes out as +3.09 mm/s.", "At Au3 the isomer shift comes out as +3.41 mm/s.", "At Au4 the isomer shift comes out as +1.81 mm/s.", "By Löwdin's projections in the DFT code, Au1's d orbitals hold 9.67 electrons, and dxy + dx²−y² − (dxz + dyz)/2 − dz² is 0.00, with z along the axis of Vzz; Au3's d orbitals hold 9.66 electrons, and dxy + dx²−y² − (dxz + dyz)/2 − dz² is −0.03, with z along the axis of Vzz; Au4's d orbitals hold 9.69 electrons, and dxy + dx²−y² − (dxz + dyz)/2 − dz² is +0.01, with z along the axis of Vzz. These counts move charge from anions to cations, so they compare only between sites with like neighbours, and to about 0.03 electron. A positive imbalance makes Vzz more positive, but uneven p orbitals, which aren't counted, often outweigh it.", "The isomer shift is against a source in Pt, from the density at the nucleus by a straight line that is fitted to the measured shifts of 12 sites. It misses those by nearly a fifth of their range, so the shift isn't given as a value."]}, "run_times": {"this_property": ["r²SCAN single point with electric field gradients (14 atoms, 675 k-points): 62 s on 16 vCPUs (Intel Xeon).", "r²SCAN single point with electric field gradients on a coarser k-mesh as a check (14 atoms, 288 k-points): 67 s on 4 vCPUs (Intel Xeon).", "r²SCAN single point (14 atoms, 288 k-points): 24 s on 16 vCPUs (AMD EPYC).", "Together these used 27 vCPU-minutes."]}}